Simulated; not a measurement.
{"formula": "CuWO4", "space_group": "P-1", "property": "core-level binding energy in X-ray photoemission", "of": {"line": "W 4f7/2"}, "method": {"name": "HSE06 without the valence electrons' spin–orbit coupling, with a core electron taken out of one atom in a supercell of 96 atoms, and the valence electrons relaxed (ΔSCF)", "program": "dft", "known_error": "In our tests without moments, this calculation in HSE06 put 15 measured lines of elements past Ti too low by 0.4 to 2.8 eV, so only differences between one element's crystals should be set against measurements."}, "notes": ["The spins were started in the crystal's antiferromagnetic order.", "Counted from the valence band's top, an energy tells as much of that top as of the atom's charge, and a spectrum that is counted from the Fermi level would lie higher.", "The energies are the calculation's own, with no measured line to set their scale. In the supercell, the DFT code's search for a lower state of the electrons was off. Satellites, vibrations and surfaces are left out.", "The remaining notes are on the crystal's structure and ground state.", "r²SCAN can choose the wrong magnetic order, or give one to a crystal that really has none."], "caution": "The crystal's structure or ground state is in some doubt; see the notes after the results.", "structure": {"cell": {"a": 4.72, "b": 4.874, "c": 5.874, "alpha": 87.78, "beta": 82.03, "gamma": 86.96}, "sites": [["Cu", "2i", 0.0065, 0.2476, 0.3447], ["W", "2i", 0.4779, 0.2551, 0.8279], ["O", "2i", 0.2348, 0.9036, 0.3806], ["O", "2i", 0.2491, 0.4297, 0.649], ["O", "2i", 0.2832, 0.9485, 0.911], ["O", "2i", 0.2858, 0.4289, 0.1206]], "relaxed_in": "r²SCAN", "starting_structure": "a measured one from the Crystallography Open Database"}, "values": {"binding_energy_from_the_valence_band_top_eV": 32.4, "counted_from": "the valence band's top"}, "ground_state": {"method": "r²SCAN", "program": "dft", "energy_above_hull_meV_per_atom": 4, "magnetic_order": "antiferromagnetic"}, "repeats": [{"of": "a core-hole calculation", "report": ["It gave no result. It was stopped before it finished."]}], "notes_on_the_results": {"notes": ["The same calculation in plain r²SCAN gives 33.74 eV. Part of that difference is the core's own, and alike in all of the element's crystals.", "The hole leaves the supercell charged. The DFT code adds 0.35 eV for its periodic images, with the electrons' permittivity of 4.6 to 6.5 that it gives in PBEsol+U.", "The remaining notes are on the crystal's structure and ground state.", "Without a U, the gap in r²SCAN of a compound with moments on an open d shell can be several times too narrow."]}, "run_times": {"this_property": ["HSE06 single point (24 atoms, 32 k-points, spin-polarised): 49 s on 16 vCPUs (AMD EPYC).", "PBEsol+U DFPT permittivity and Born charges with their ground state (24 atoms, 80 k-points, further k-points of its own for the field's response, spin-polarised): 98 s on 16 vCPUs (AMD EPYC).", "pydefect, image-charge correction: 2 s on 4 vCPUs (AMD EPYC).", "HSE06 ΔSCF core-level binding energy from a ground state and a core-hole run (96 atoms, 8 k-points, spin-polarised): 75 min on 32 vCPUs (Intel Xeon).", "r²SCAN single point (24 atoms, 32 k-points, spin-polarised): 8 s on 16 vCPUs (AMD EPYC).", "r²SCAN ΔSCF core-level binding energy from a ground state and a core-hole run (96 atoms, 8 k-points, spin-polarised): 5.5 min on 16 vCPUs (AMD EPYC).", "Together these used 42 vCPU-hours."]}}